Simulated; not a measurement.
{"formula": "NiPt2B", "space_group": "Pnma", "property": "orbital make-up of the electronic states", "method": {"name": "r²SCAN, with Löwdin's projections of the states", "program": "our DFT code", "known_error": "In our tests on 61 crystals, our DFT code and VASP agreed within 0.05 eV on a centre and 1 point on a share nine times in ten, but another choice of orbitals often changes a share by 10 to 60% of itself, and typically moves a centre by 0.1 eV, or by 0.3 for an early metal's d and 0.7 for a metal's p."}, "notes": ["Our DFT code projects the states on free atoms' orbitals, made orthogonal by Löwdin's method, and our own script averages over energy, so counts and shares are approximate.", "A shell's centre is the mean energy of the middle 80% of its filled states, over all its element's atoms, and its marks are the means around their 10% and 90% points. Its count includes its share of the bonds, so a formally empty shell has one too.", "Energies are from the Fermi level, and states are counted down to −12 eV, or −17 for B 2p. A shell may have gaps between its marks, so its centre is a mean and needn't be a level. Weight in a distant band can pull a mark far out, and the centre too.", "Densities of states are of both spins, and are converged to about 5%, except beside narrow peaks and in dips. Those at the Fermi level are averaged over about 0.1 eV, so beside a steep edge they take in its tail.", "The rest of the states lies in shells that aren't named, such as most elements' outer s, or in no orbital, as between the atoms. Most metals' empty p shells aren't projected on, so their neighbours' counts and shares take in part of that weight.", "These states are calculated without spin–orbit coupling, which would split Pt 5d."], "caution": "The crystal's structure or ground state is in some doubt; see the notes after the results.", "structure": {"cell": {"a": 5.413, "b": 5.448, "c": 6.634}, "sites": [["Ni", "4c", 0.0034, 0.25, 0.0034], ["Pt", "8d", 0.1405, -0.0004, 0.3206], ["B", "4c", 0.1563, 0.25, 0.5966]], "relaxed_in": "r²SCAN", "starting_structure": "a calculated one from the Alexandria database"}, "values": {"filled_shells": {"Ni 3d": {"electrons_per_atom": 8.8, "centre_eV": -1.75, "lower_mark_eV": -4.2, "upper_mark_eV": -0.4}, "Pt 5d": {"electrons_per_atom": 8.9, "centre_eV": -4.0, "lower_mark_eV": -6.7, "upper_mark_eV": -1.2}, "B 2p": {"electrons_per_atom": 2.6, "centre_eV": -5.5, "lower_mark_eV": -7.8, "upper_mark_eV": -1.9}}, "states_at_the_fermi_level_per_eV_per_atom": 0.58, "mean_states_per_eV_per_atom_in_ranges_from_the_fermi_level": {"−1.5 to 0 eV": 1.13, "−0.3 to 0 eV": 0.76, "0 to 0.3 eV": 0.5, "0 to 1.5 eV": 0.35}, "shares_at_the_fermi_level_percent": {"Ni 3d": 51, "Pt 5d": 34, "B 2p": 6, "the rest": 8}, "states_at_the_fermi_level_per_eV_per_atom_of_its_element": {"Ni 3d": 1.19, "Pt 5d": 0.4, "B 2p": 0.15}}, "ground_state": {"method": "r²SCAN", "program": "our DFT code", "energy_above_hull_meV_per_atom": 41, "magnetic_order": "ferromagnetic", "kind_of_order_is_decided_in_this_method": false}, "notes_on_the_results": {"notes": ["Within 1.5 eV of the Fermi level the density of states, per eV and atom and averaged over about 0.1 eV, is highest (1.45) at −0.80 eV. Within 1.5 eV of the Fermi level it is lowest (0.25) at +0.50 eV.", "The remaining notes are on the crystal's structure and ground state.", "The magnetic order is undecided, since the lowest states are too close to rank with confidence. DFT often gives a metal weak moments that the real one lacks, so this one's may not be real."]}, "run_times": {"this_property": ["Our DFT code, r²SCAN single point with density of states (16 atoms, 294 k-points, 1,440-point k-mesh for the density of states, spin-polarised): 93 s on 16 vCPUs (AMD EPYC)."]}}